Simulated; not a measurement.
{"title": "H₂O breaking the last Ge–O back bond of (*O)GeF₃, on α-cristobalite SiO₂(101) with 4.9 single silanols per nm² (after 2 HF)", "sort": "cleavage of the last back bond", "process": "chemical etching, by neutral molecules or atoms in a vacuum, with no ions, light or solvent", "equation": "(*O)GeF₃ + H₂O(g) → *OH + GeF₃(OH)(g)", "notation": "A star marks an atom that is bound to the rest of the solid, a dot a dangling bond, and (g) one molecule or atom in the gas.", "surface": "α-cristobalite SiO₂(101) with 4.9 single silanols per nm². Ge took the place of the reacting Si atom. On the reacting Ge atom, F took the place of OH. The surface had already been through (*O)₃GeF + HF(g) → (*O)₂GeF₂ + *OH. Then came (*O)₂GeF₂ + HF(g) → (*O)GeF₃ + *OH. Each earlier step gave the lowest such product that a search found, whatever its barrier. The reacting atom also has a dative bond to *OH, which the step's equation leaves out.", "molecules": ["H₂O, water"], "series": [{"series": "A molecule breaks one of a surface atom's bonds (the proton's relay: none; the surface: α-cristobalite SiO₂(101) with 4.9 single silanols per nm²; the site: 1; the bond: to *O (a back bond); the atom's end groups: F₃; the atom's bonds to the solid: 1; the earlier steps: 2 × HF; the reacting element: Ge)", "what_changes": "the etchant", "here": "H₂O"}, {"series": "A molecule breaks one of a surface atom's bonds (the etchant: H₂O; the proton's relay: none; the surface: α-cristobalite SiO₂(101) with 4.9 single silanols per nm²; the site: 1; the bond: to *O (a back bond); the atom's end groups: F₃; the atom's bonds to the solid: 1; the earlier steps: 2 × HF)", "what_changes": "the reacting element", "here": "Ge"}, {"series": "A molecule breaks one of a surface atom's bonds (the etchant: H₂O; the proton's relay: none; the surface: α-cristobalite SiO₂(101) with 4.9 single silanols per nm²; the site: 1; the atom's end groups at first: F; the reacting element: Ge; the kind of bond: one to the solid; the earlier steps' gas: HF)", "what_changes": "the number of earlier steps on that atom", "here": "2, (*O)GeF₃, bond to *O (a back bond)"}], "method": {"slab": "The slab was cut from the bulk crystal, with two sheets of tetrahedra. Its lowest layers are held at the bulk's places, and their cut bonds are capped with H. Its top was annealed with the learned potential PET-MAD-S 1.6, and r²SCAN+rVV10 then chose among several forms. For this record DFT relaxed all but the 40 held atoms of the slab's 115 (GeSi₃₁H₁₇O₆₃F₃), in a periodic cell of 12.86 by 12.86 Å at 99° (1.63 nm²) that is 25 Å high. The cell's sides and the held atoms' places were set beforehand, with our DFT code, another plane-wave PAW code.", "dft": "Plane-wave PAW DFT in VASP 6.6.1, with a cutoff of 500 eV, the Γ point alone, Gaussian smearing of 0.01 eV and a dipole correction. Each gas is one molecule in a box, at the same cutoff. The PAW datasets are VASP's F_GW_new, Ge_d, H_GW, O_GW_new and Si, whose projectors are applied in real space on slabs. Structures were converged on r²SCAN+rVV10's own forces, to 0.03 eV/Å unless a doubt says otherwise, by our optimiser, in which a learned potential only chooses the next point. Each energy is then a single point from a fresh start, with its total moment held at a whole number. Where a closed shell on a slab had orbitals that polarise easily, or a narrow gap, a start with opposed moments was tried too, and a triplet if that won, if the gap was narrow or, in r²SCAN+rVV10, if one atom had filled and empty levels close together. A molecule with a small gap was tried at other total moments. Other methods began from r²SCAN+rVV10's moments, and on a slab kept an open shell's total. The lowest state is given, and that search can miss a lower one. The values in HSE06-D3(BJ), rev-vdW-DF2 and RPBE are such single points on r²SCAN+rVV10's structures, and not those methods' own minima or saddles. RPBE has no dispersion term, so can put a state that dispersion binds, as it does a large adsorbed molecule, far too high. Short launches in RPBE start each run, seed its spins, and print the charges of r²SCAN+rVV10's orbitals, which they then hold still. Their energies and forces, of which VASP can warn, aren't used. HSE06's exact exchange is on VASP's coarser grid (PRECFOCK = Fast), which by an estimate puts about 1% of such cases off by 0.02 to 0.05 eV, or over 10% of a small value.", "search": "Paths were searched with the potential PET-MAD (PET-MAD-S 1.6, learned from r²SCAN without spin), with D3(BJ) added. From 1 choice of reacting atoms it relaxed 181 poses with the bonds half made, tried to climb from 10 of them to saddles, and drove the bonds from 16 other starts, and found 24 paths, repeats included. 6 of the lowest paths were then tried in DFT. The record gives one that runs downhill from the gas if there is one, and otherwise the lowest, preferring those without side reactions. Each saddle has a negative curvature in DFT, and was followed down on both sides. A lower path, or another reaction altogether, may exist. Any barrier between the gas and the path's start wasn't searched for in DFT. Beside those counts, a second search from 24 new starts, with another learned potential, offered DFT two further paths. The lowest product was also sought by a second search, from new starts. DFT also relaxed 3 adsorbed forms that an earlier search had met on this surface, for this step or another. That didn't give this record's adsorbed state.", "clusters": "A value “on a cluster” is the slab's in HSE06-D3(BJ), plus the named method's less HSE06-D3(BJ)'s on H11F3GeO5Si3, which is cut from each structure around the reacting atoms, with H on its 7 cut bonds. A gas is its own cluster. Those runs are PySCF's, all-electron and scalar-relativistic (X2C), with density fitting and no counterpoise correction. The functionals are in x2c-TZVPPall with added diffuse functions, and the VV10 and rVV10 terms are evaluated on densities that were converged without them. Whatever the cluster leaves out, such as most of a molecule's binding by dispersion, stays the hybrid's. As a test of the cut, the change from r²SCAN+rVV10 to HSE06-D3(BJ) in the reaction energy differs by 0.02 eV between cluster and slab, or 4% of that value. In six steps of deposition, ωB97M-V's values on a cluster lay a mean 0.07 eV (6%) from its values on the whole slab in our DFT code, mostly binding more, and 0.19 eV (25%) for one adsorption.", "zero_point_terms": "They are harmonic, from the vibrations of 12 atoms at and around the reacting bonds, with all the others held. DFT's are from central differences of 0.03 Å, which soften the turning of an X–H, so that a free H₂'s or HF's reads up to about 200i cm⁻¹. "}, "known_errors": ["Where 17 saddles from the same search were set against experiments, mostly for small molecules on silicon and metals, r²SCAN+rVV10's energy from the gas was off by 0.38 eV on average (70% of their mean size), and too low in 16. Against seven measured activation energies of eliminations from silanes, halodisilanes and germanes in the gas, r²SCAN+rVV10 with zero-point terms was off by 0.18 eV on average (8%), and missed our mark on the changes between like reactions (0.28 eV off, or about 100% of their mean size). On those molecules ωB97M-V (7%) and CCSD(T) (5%) met our marks. The highest step of one atom's removal didn't predict the measured activation energies of eight whole etches of Si and SiO₂, and missed our mark. Three of those, all by halogens or their atoms, had a stage for which no path to a stable product was found, and the other five were off by 0.8 eV on average (about 80%). These checks, and any counts of repeated searches, are from calculations in our DFT code, another code. The quickest 26 of 28 steps that were searched afresh in both codes had the same sort of outcome, though in one a search found only a part of the path. Their r²SCAN+rVV10 barriers and other energies differed by a mean 0.018 eV (under 2%), and by at most 0.05 eV but for two reaction energies (0.13 and 0.28 eV), whose searches probably found different products. The other 2 weren't compared.", "In a random 44 steps with a whole barrier, a harder search from another seed moved that by a mean 0.04 eV (3%), and lowered no highest saddle by over 0.05 eV, but in two it found only a barrier 0.3 or 0.5 eV (5 or 48%) higher. Of eight with a partial or stray path, it lowered one by 1.05 eV (75% of those barriers' mean). Of 11 with no barrier, it gave a saddle in one. ", "Energies are electronic ones, extrapolated to no smearing, with no zero-point, thermal or entropy terms and no spin–orbit coupling. They hold for this slab and coverage, and the slab's size wasn't varied for this case.", "A surface that earlier steps prepared may not be in its lowest form. "], "doubts": ["Some of these results are doubtful; see the notes after them."], "reacting_bonds": {"mechanism_searched": "The reacting Ge atom gains OH, and the O atom from which it parts gains H.", "site_and_mechanism": "directly", "bonds_to_form": ["Ge81–O116", "O78–H117"], "bonds_to_break": ["O116–H117", "Ge81–O78"], "bonds_free_to_break_or_stay": ["Ge81–O98"]}, "outcome": "Two saddles were found on the path. The step's largest rise is from the path's start to the products apart. ", "values": [{"quantity": "barrier, for a later part of the step", "definition": "The energy of saddle 1 less that of the path's start. It's the path's largest rise from a minimum to a later saddle.", "eV": {"HSE06-D3(BJ)": 1.07, "rev-vdW-DF2": 0.98, "RPBE": 0.95, "ωB97M-V on a cluster": 1.12}, "zero_point_term_to_add_eV": {"r²SCAN+rVV10": -0.11}}, {"quantity": "saddle's energy from the gas, for a later part of the step", "definition": "The energy of saddle 1 less that of the reactants apart. It's negative where the saddle lies below the gas's level.", "eV": {"HSE06-D3(BJ)": 0.57, "rev-vdW-DF2": 0.39, "RPBE": 1.06, "ωB97M-V on a cluster": 0.58}, "zero_point_term_to_add_eV": {"r²SCAN+rVV10": 0.04}}, {"quantity": "reverse barrier, for a part of the step", "definition": "The energy of saddle 1 less that of the path's end. It's the largest such rise on the way back from the path's end.", "eV": {"HSE06-D3(BJ)": 0.96, "rev-vdW-DF2": 0.82, "RPBE": 1.47, "ωB97M-V on a cluster": 0.92}, "zero_point_term_to_add_eV": {"r²SCAN+rVV10": -0.05}}, {"quantity": "largest rise", "definition": "Each method's own largest rise from one state to a later one, between the reactants and the products, among the states that it calculated. In r²SCAN+rVV10 it's from the path's start to the products apart.", "eV": {"r²SCAN+rVV10": 1.29, "HSE06-D3(BJ)": 1.07, "rev-vdW-DF2": 0.98, "RPBE": 1.06, "ωB97M-V on a cluster": 1.12}, "agreement": "The slab's 3 methods with dispersion span 0.31 eV, or 24% of r²SCAN+rVV10's value.", "zero_point_term_to_add_eV": {"r²SCAN+rVV10": -0.11}}, {"quantity": "adsorption energy", "definition": "The energy of the path's start less that of the reactants apart. It's negative where the gas binds, before it reacts. Only places near the reacting sites were searched.", "eV": {"r²SCAN+rVV10": -0.73, "HSE06-D3(BJ)": -0.5, "rev-vdW-DF2": -0.59, "RPBE": 0.11, "ωB97M-V on a cluster": -0.54}, "agreement": "The slab's 3 methods with dispersion agree on the sign, and span 0.23 eV, or 32% of r²SCAN+rVV10's value. RPBE, without dispersion, has the opposite sign to r²SCAN+rVV10.", "zero_point_term_to_add_eV": {"r²SCAN+rVV10": 0.15}}, {"quantity": "reaction energy", "definition": "The energy of the products apart less that of the reactants apart. It's negative where the step releases energy. The surface after was relaxed from this path's end, and may not be in its lowest form.", "eV": {"r²SCAN+rVV10": 0.56, "HSE06-D3(BJ)": 0.47, "RPBE": -0.31, "ωB97M-V on a cluster": 0.53}, "zero_point_term_to_add_eV": {"r²SCAN+rVV10": 0.04}}, {"quantity": "reaction energy to the lowest product found", "definition": "The same equation's energy, to the lowest product of a separate search over sites and conformers, which a learned potential proposed and DFT relaxed. No path to that product was calculated. This case's series take this value. Its route or site: directly. In it O78 is bonded to H117 and Si54; O98 is bonded to H102 and Si74; H117 is bonded to O78.", "eV": {"r²SCAN+rVV10": 0.43, "HSE06-D3(BJ)": 0.36, "rev-vdW-DF2": 0.23, "RPBE": -0.34}, "agreement": "The slab's 3 methods with dispersion agree on the sign, and span 0.20 eV, or 47% of r²SCAN+rVV10's value. RPBE, without dispersion, has the opposite sign to r²SCAN+rVV10."}, {"quantity": "reaction energy before anything leaves", "definition": "The energy of the path's end less that of the reactants apart.", "eV": {"r²SCAN+rVV10": -0.37, "HSE06-D3(BJ)": -0.38, "rev-vdW-DF2": -0.43, "RPBE": -0.4, "ωB97M-V on a cluster": -0.34}, "agreement": "The slab's 3 methods with dispersion agree on the sign, and span 0.06 eV, or 16% of r²SCAN+rVV10's value. RPBE, without dispersion, has the same sign as r²SCAN+rVV10.", "zero_point_term_to_add_eV": {"r²SCAN+rVV10": 0.09}}, {"quantity": "desorption energy of what leaves", "definition": "The energy of the products apart less that of the path's end. It includes the surface's relaxation afterwards, and no barrier to it was searched for.", "eV": {"r²SCAN+rVV10": 0.93, "HSE06-D3(BJ)": 0.85, "rev-vdW-DF2": 0.78, "RPBE": 0.1, "ωB97M-V on a cluster": 0.87}, "agreement": "The slab's 3 methods with dispersion agree on the sign, and span 0.15 eV, or 16% of r²SCAN+rVV10's value. RPBE, without dispersion, has the same sign as r²SCAN+rVV10.", "zero_point_term_to_add_eV": {"r²SCAN+rVV10": -0.05}}], "states": {"about": "All of these are r²SCAN+rVV10's, unless a key names another method. An atom's number is its place in the cell, and a bonded neighbour is any atom within about 1.3 times the sum of the covalent radii, which at a saddle can be a mere contact. Energies count from the surface before the step, with any arriving gas far away. An imaginary wavenumber is from DFT's curvature along a direction that the optimiser's model gave, so its size is roughly a lower limit. Stiff vibrations are the harmonic ones above 1300 cm⁻¹, of the atoms around the reacting bonds alone. A slab's gap and edges are those of the whole thin slab at its k-points, surface states and underside included, so they aren't the material's own. Where a molecule has no bound empty level, its LUMO is a state of its box. The dipole is the whole cell's, and is positive where its positive end is on top. Bader's charges are from VASP's smooth valence density, in basins that critic2 found, and in tests lay up to 0.23 e from those of our DFT code (about 6% of Si's, and 10% of H's). ", "in_order": [{"state": "the surface before the step", "is": "a minimum", "lengths_Å": {"Ge81–O78": 1.73, "Ge81–O98": 4.22}, "stiff_vibrations_per_cm": [3835], "bonded_neighbours_Å": {"O78": "Si54 1.62, Ge81 1.73", "Ge81": "F114 1.72, F112 1.73, F111 1.77, O78 1.73, O85 2.04", "O98": "H102 0.96, Si74 1.62"}, "bader_charges_e": {"O78": -1.47, "Ge81": 2.69, "O98": -1.49}, "gap_eV": {"r²SCAN+rVV10": 5.85, "HSE06-D3(BJ)": 7.13}, "band_edges_from_the_vacuum_eV": {"r²SCAN+rVV10": {"highest_filled": -8.27, "lowest_empty": -2.42}, "HSE06-D3(BJ)": {"highest_filled": -9.2, "lowest_empty": -2.06}}, "dipole_e_Å": -0.25, "angles_deg": {"Ge81–O78–Si54": 152}}, {"state": "the arriving gas", "is": "a molecule of H₂O", "lengths_Å": {"O116–H117": 0.96}, "stiff_vibrations_per_cm": [1629, 3778, 3882], "bonded_neighbours_Å": {"O116": "H117 0.96, H118 0.96", "H117": "O116 0.96"}, "bader_charges_e": {"O116": -1.25, "H117": 0.62}, "homo_lumo_gap_eV": {"r²SCAN+rVV10": 7.19, "HSE06-D3(BJ)": 7.95}}, {"state": "the path's start", "is": "a minimum", "energy_eV": -0.73, "lengths_Å": {"Ge81–O116": 1.93, "O78–H117": 3.18, "O116–H117": 0.97, "Ge81–O78": 1.81, "Ge81–O98": 2.08}, "stiff_vibrations_per_cm": [1676, 2484, 3698, 3745], "bonded_neighbours_Å": {"O78": "Si54 1.62, Ge81 1.81", "Ge81": "F114 1.76, F111 1.79, F112 1.81, O78 1.81, O116 1.93, O98 2.08", "O98": "H102 0.97, Si74 1.69, Ge81 2.08", "O116": "H117 0.97, H118 1.04, Ge81 1.93", "H117": "O116 0.97"}, "bader_charges_e": {"O78": -1.47, "Ge81": 2.69, "O98": -1.43, "O116": -1.28, "H117": 0.67, "sum over the atoms from the gas": 0.1}, "gap_eV": {"r²SCAN+rVV10": 6.09, "HSE06-D3(BJ)": 7.29}, "dipole_e_Å": -0.18, "other_bonds_since_the_reactants": "Ge81–O85 parted"}, {"state": "saddle 1", "is": "a saddle", "lengths_Å": {"Ge81–O116": 1.84, "O78–H117": 1.19, "O116–H117": 1.26, "Ge81–O78": 2.11, "Ge81–O98": 2.04}, "angles_deg": {"H117–O116–Ge81": 81, "O78–Ge81–O116": 70, "O98–Ge81–O116": 154, "O116–H117–O78": 137, "Ge81–O78–H117": 72}, "imaginary_wavenumber_per_cm": 928, "stiff_vibrations_per_cm": [1338, 1822, 3542, 3723], "bonded_neighbours_Å": {"O78": "H117 1.19, Si54 1.64, Ge81 2.11", "Ge81": "F114 1.72, F111 1.77, F112 1.79, O116 1.84, O98 2.04, O78 2.11", "O98": "H102 0.97, Si74 1.70, Ge81 2.04", "O116": "H118 0.98, Ge81 1.84", "H117": "O78 1.19"}, "bader_charges_e": {"O78": -1.49, "Ge81": 2.66, "O98": -1.41, "O116": -1.26, "H117": 0.66}, "gap_eV": {"r²SCAN+rVV10": 5.6, "HSE06-D3(BJ)": 6.89}, "dipole_e_Å": -0.47, "other_bonds_since_the_reactants": "Ge81–O85 parted"}, {"state": "intermediate 1", "is": "a minimum", "energy_eV": -0.27, "lengths_Å": {"Ge81–O116": 1.73, "O78–H117": 0.98, "O116–H117": 2.79, "Ge81–O78": 2.75, "Ge81–O98": 2.12}, "other_bonds_since_the_reactants": "Ge81–O85 parted"}, {"state": "saddle 2", "is": "a saddle", "energy_eV": -0.25, "lengths_Å": {"Ge81–O116": 1.72, "O78–H117": 0.97, "O116–H117": 2.96, "Ge81–O78": 2.75, "Ge81–O98": 2.46}, "angles_deg": {"H117–O116–Ge81": 80, "O78–Ge81–O116": 85, "O98–Ge81–O116": 161, "O116–H117–O78": 90, "Ge81–O78–H117": 105}, "stiff_vibrations_per_cm": [3532, 3577, 3800], "bonded_neighbours_Å": {"O78": "H117 0.97, Si54 1.64", "Ge81": "F114 1.70, F111 1.74, F112 1.76, O116 1.72", "O98": "H102 0.96, Si74 1.65", "O116": "H118 0.98, Ge81 1.72", "H117": "O78 0.97"}, "bader_charges_e": {"O78": -1.51, "Ge81": 2.62, "O98": -1.44, "O116": -1.24, "H117": 0.7}, "gap_eV": {"r²SCAN+rVV10": 5.33, "HSE06-D3(BJ)": 6.66}, "dipole_e_Å": -0.52, "other_bonds_since_the_reactants": "Ge81–O85 parted"}, {"state": "the path's end", "is": "a minimum", "energy_eV": -0.37, "lengths_Å": {"Ge81–O116": 1.7, "O78–H117": 0.97, "O116–H117": 3.17, "Ge81–O78": 3.13, "Ge81–O98": 3.46}, "stiff_vibrations_per_cm": [3270, 3671, 3830], "bonded_neighbours_Å": {"O78": "H117 0.97, Si54 1.63", "Ge81": "F114 1.70, F111 1.72, F112 1.74, O116 1.70", "O98": "H102 0.96, Si74 1.62", "O116": "H118 0.99, Ge81 1.70", "H117": "O78 0.97"}, "bader_charges_e": {"O78": -1.5, "Ge81": 2.62, "O98": -1.46, "O116": -1.27, "H117": 0.69}, "gap_eV": {"r²SCAN+rVV10": 5.58, "HSE06-D3(BJ)": 6.9}, "dipole_e_Å": -0.41, "other_bonds_since_the_reactants": "Ge81–O85 parted"}, {"state": "the surface after the step", "is": "a minimum", "lengths_Å": {"O78–H117": 0.98}, "stiff_vibrations_per_cm": [3462, 3776], "bonded_neighbours_Å": {"O78": "H117 0.98, Si54 1.61", "O98": "H102 0.96, Si74 1.62", "H117": "O78 0.98"}, "bader_charges_e": {"O78": -1.54, "O98": -1.47, "H117": 0.72}, "gap_eV": {"r²SCAN+rVV10": 6.52, "HSE06-D3(BJ)": 7.6}, "band_edges_from_the_vacuum_eV": {"r²SCAN+rVV10": {"highest_filled": -8.13, "lowest_empty": -1.62}, "HSE06-D3(BJ)": {"highest_filled": -9.07, "lowest_empty": -1.47}}, "dipole_e_Å": -0.14}, {"state": "the leaving gas", "is": "a molecule of GeHOF₃", "lengths_Å": {"Ge81–O116": 1.73}, "stiff_vibrations_per_cm": [3792], "bonded_neighbours_Å": {"Ge81": "F112 1.70, F114 1.71, F111 1.71, O116 1.73", "O116": "H118 0.96, Ge81 1.73"}, "bader_charges_e": {"Ge81": 2.63, "O116": -1.22}, "homo_lumo_gap_eV": {"r²SCAN+rVV10": 6.92, "HSE06-D3(BJ)": 8.22}}]}, "structures": {"about": "Positions in Å of the reacting groups and the atoms that hold them, with the vacuum along +z. The minima and saddles are r²SCAN+rVV10's. The slab is periodic in its plane, so two bonded atoms may be printed a cell apart.", "the path's start": "Si54 4.48 0.39 11.32; Si74 3.17 -2.12 12.27; O78 5.45 0.20 12.62; Ge81 5.37 -0.58 14.25; O98 3.52 -1.39 13.76; H102 3.30 -1.88 14.56; F111 4.67 0.85 15.05; F112 6.18 -2.06 13.61; F114 5.09 -1.47 15.74; O116 7.09 0.11 14.80; H117 6.93 0.90 15.34; H118 7.69 0.37 14.00", "saddle 1": "Si54 4.42 0.42 11.31; Si74 3.20 -2.17 12.27; O78 5.30 0.28 12.68; Ge81 5.25 -0.75 14.53; O98 3.54 -1.63 13.85; H102 2.82 -1.22 14.34; F111 4.07 0.36 15.23; F112 6.09 -2.06 13.64; F114 5.38 -1.65 15.99; O116 6.55 0.56 14.57; H117 6.09 0.78 13.42; H118 7.47 0.31 14.35", "saddle 2": "Si54 4.53 0.44 11.31; Si74 3.25 -2.14 12.39; O78 5.57 0.47 12.58; Ge81 5.60 -0.88 14.98; O98 3.49 -1.60 13.94; H102 2.77 -1.14 14.37; F111 4.41 0.35 15.31; F112 5.99 -2.07 13.73; F114 5.28 -1.95 16.26; O116 7.09 -0.05 15.24; H117 6.43 0.92 12.52; H118 7.60 0.16 14.43", "the path's end": "Si54 4.59 0.41 11.32; Si74 3.25 -2.17 12.39; O78 5.67 0.54 12.53; Ge81 6.21 -0.65 15.37; O98 3.24 -1.70 13.94; H102 2.77 -0.89 14.18; F111 4.75 0.25 15.38; F112 6.16 -1.90 14.17; F114 6.15 -1.51 16.83; O116 7.61 0.33 15.30; H117 6.51 1.00 12.40; H118 7.96 0.46 14.38"}, "notes_on_the_results": {"doubts": ["By the path's start, Ge81–O85 parted too. The equation doesn't show that, and the energies include it.", "By the path's start Ge81, F112 and F114 have already moved by over 1 Å, with Ge81–O98 formed, and Ge81–O85 parted. No saddle was located for that, and one may lie higher."]}, "run_times": ["search for the lowest product with the learned potential PET-MAD and D3(BJ), 3 runs (113 to 118 atoms): 439 to 839 s each on 16 vCPUs (AMD EPYC).", "relaxations with the learned potential PET-MAD and D3(BJ) (115 atoms): 501 s on 8 vCPUs (AMD EPYC).", "search for the step's paths with the learned potential PET-MAD and D3(BJ) (118 atoms): 2,593 s on 16 vCPUs (AMD EPYC).", "starts for a second search with the learned potential PET-MAD and D3(BJ) (118 atoms): 367 s on 8 vCPUs (AMD EPYC).", "searches for saddles and their ends with a learned potential, and not DFT (118 atoms): 123 s on one shared H100.", "single points on a second search's paths with the learned potential PET-MAD and D3(BJ) (118 atoms): 242 s on 4 vCPUs (AMD EPYC).", "first guesses at the step's saddles with the learned potential PET-MAD and D3(BJ) (118 atoms): 403 s on 16 vCPUs (AMD EPYC).", "relaxations with a learned potential, and not DFT (112 atoms): 28 s on one shared H100.", "checks of the proposed structures with the learned potential PET-MAD and D3(BJ) (118 atoms): 53 s on 8 vCPUs (AMD EPYC).", "single points of a molecule or a capped cluster in HSE06-D3(BJ), ωB97M-V, r²SCAN+rVV10, in a triple-zeta basis, in PySCF, 5 runs (20 to 23 atoms): 162 to 217 s each on 16 vCPUs (AMD EPYC, Intel Xeon).", "single points of a molecule or a capped cluster in HSE06-D3(BJ), ωB97M-V, r²SCAN+rVV10, in a triple-zeta basis, in PySCF, 3 runs (3 to 17 atoms): 12 to 139 s each on 8 vCPUs (AMD EPYC, Intel Xeon)."]}